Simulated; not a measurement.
{"formula": "Zr5Ti7O24", "space_group": "Pc", "property": "electric field gradients and quadrupole couplings", "method": {"name": "r²SCAN", "program": "dft", "known_error": "In our tests on 74 crystals, 83 quadrupole couplings of various elements lay typically 10% from the measured ones, and within 25% four times in five, though small ones can be far off."}, "notes": ["The gradients are for atoms at rest. Vzz is the tensor's principal value of largest size. A coupling is the size of eQVzz/h, for the isotope's tabulated quadrupole moment Q (Stone, IAEA, INDC(NDS)-0833, 2021). A site's number counts its element's sites in the structure's order.", "The remaining notes are on the crystal's structure and ground state.", "In a wide-gap oxide of Ti, V, Nb, Ta, Mo or W, the gap in r²SCAN is typically 0 to 15% below the measured edge of absorption, by our tests."], "caution": "Some of these results are doubtful; see the notes after them.", "values": {"sites": {"Zr1": {"Vzz_1e21_V_per_m2": -12.4, "asymmetry": 0.57, "isotope": "91Zr", "quadrupole_coupling_size_MHz": 52.8, "highest_NQR_line_MHz": 15.0}, "Zr2": {"Vzz_1e21_V_per_m2": -9.45, "asymmetry": 0.2, "isotope": "91Zr", "quadrupole_coupling_size_MHz": 40.2, "highest_NQR_line_MHz": 12.0}, "Zr3": {"Vzz_1e21_V_per_m2": -10.9, "asymmetry": 0.21, "isotope": "91Zr", "quadrupole_coupling_size_MHz": 46.3, "highest_NQR_line_MHz": 13.8}, "Zr4": {"Vzz_1e21_V_per_m2": -7.99, "asymmetry": 0.41, "isotope": "91Zr", "quadrupole_coupling_size_MHz": 34.0, "highest_NQR_line_MHz": 9.89}, "Zr5": {"Vzz_1e21_V_per_m2": -9.3, "asymmetry": 0.22, "isotope": "91Zr", "quadrupole_coupling_size_MHz": 39.6, "highest_NQR_line_MHz": 11.8}, "Ti1": {"Vzz_1e21_V_per_m2": -4.13, "asymmetry": 0.44, "Vzz_axis": "at 42° to its shortest bond (to O)", "isotope": "49Ti", "quadrupole_coupling_size_MHz": 24.7, "highest_NQR_line_MHz": 5.18}, "Ti2": {"Vzz_1e21_V_per_m2": -4.2, "asymmetry": 0.44, "Vzz_axis": "at 57° to its shortest bond (to O)", "isotope": "49Ti", "quadrupole_coupling_size_MHz": 25.1, "highest_NQR_line_MHz": 5.27}, "Ti3": {"Vzz_1e21_V_per_m2": -3.68, "asymmetry": 0.02, "Vzz_axis": "at 37° to its shortest bond (to O)", "isotope": "49Ti", "quadrupole_coupling_size_MHz": 22.0, "highest_NQR_line_MHz": 4.71}, "Ti4": {"Vzz_1e21_V_per_m2": -4.81, "asymmetry": 0.37, "Vzz_axis": "at 36° to its shortest bond (to O)", "isotope": "49Ti", "quadrupole_coupling_size_MHz": 28.7, "highest_NQR_line_MHz": 6.07}, "Ti5": {"Vzz_1e21_V_per_m2": -3.7, "asymmetry": 0.3, "Vzz_axis": "at 41° to its shortest bond (to O)", "isotope": "49Ti", "quadrupole_coupling_size_MHz": 22.1, "highest_NQR_line_MHz": 4.69}, "Ti6": {"Vzz_1e21_V_per_m2": 4.41, "asymmetry": 0.45, "Vzz_axis": "at 66° to its shortest bond (to O)", "isotope": "49Ti", "quadrupole_coupling_size_MHz": 26.3, "highest_NQR_line_MHz": 5.52}, "Ti7": {"Vzz_1e21_V_per_m2": -3.91, "asymmetry": 0.62, "Vzz_axis": "at 44° to its shortest bond (to O)", "isotope": "49Ti", "quadrupole_coupling_size_MHz": 23.3, "highest_NQR_line_MHz": 4.8}, "O1": {"Vzz_1e21_V_per_m2": -2.3, "asymmetry": 0.65, "isotope": "17O", "quadrupole_coupling_size_MHz": 1.42, "highest_NQR_line_MHz": 0.399}, "O2": {"Vzz_1e21_V_per_m2": 1.67, "asymmetry": 0.55, "isotope": "17O", "quadrupole_coupling_size_MHz": 1.03, "highest_NQR_line_MHz": 0.294}, "O3": {"Vzz_1e21_V_per_m2": -2.1, "asymmetry": 0.74, "isotope": "17O", "quadrupole_coupling_size_MHz": 1.3, "highest_NQR_line_MHz": 0.359}, "O4": {"Vzz_1e21_V_per_m2": -2.41, "asymmetry": 0.52, "isotope": "17O", "quadrupole_coupling_size_MHz": 1.49, "highest_NQR_line_MHz": 0.428}, "O5": {"Vzz_1e21_V_per_m2": -2.24, "asymmetry": 0.9, "isotope": "17O", "quadrupole_coupling_size_MHz": 1.38, "highest_NQR_line_MHz": 0.372}, "O6": {"Vzz_1e21_V_per_m2": -2.56, "asymmetry": 0.55, "isotope": "17O", "quadrupole_coupling_size_MHz": 1.59, "highest_NQR_line_MHz": 0.452}, "O7": {"Vzz_1e21_V_per_m2": -1.76, "asymmetry": 0.67, "isotope": "17O", "quadrupole_coupling_size_MHz": 1.09, "highest_NQR_line_MHz": 0.305}, "O8": {"Vzz_1e21_V_per_m2": -2.25, "asymmetry": 0.67, "isotope": "17O", "quadrupole_coupling_size_MHz": 1.39, "highest_NQR_line_MHz": 0.389}, "O9": {"Vzz_1e21_V_per_m2": 1.72, "asymmetry": 0.75, "isotope": "17O", "quadrupole_coupling_size_MHz": 1.07, "highest_NQR_line_MHz": 0.294}, "O10": {"Vzz_1e21_V_per_m2": 2.64, "asymmetry": 0.88, "isotope": "17O", "quadrupole_coupling_size_MHz": 1.63, "highest_NQR_line_MHz": 0.441}, "O11": {"Vzz_1e21_V_per_m2": 1.25, "asymmetry": 0.7, "isotope": "17O", "quadrupole_coupling_size_MHz": 0.775, "highest_NQR_line_MHz": 0.216}, "O12": {"Vzz_1e21_V_per_m2": 1.4, "asymmetry": 0.92, "isotope": "17O", "quadrupole_coupling_size_MHz": 0.868, "highest_NQR_line_MHz": 0.233}, "O13": {"Vzz_1e21_V_per_m2": -1.85, "asymmetry": 0.81, "isotope": "17O", "quadrupole_coupling_size_MHz": 1.15, "highest_NQR_line_MHz": 0.313}, "O14": {"Vzz_1e21_V_per_m2": 1.54, "asymmetry": 0.6, "isotope": "17O", "quadrupole_coupling_size_MHz": 0.956, "highest_NQR_line_MHz": 0.27}, "O15": {"Vzz_1e21_V_per_m2": 1.9, "asymmetry": 0.94, "isotope": "17O", "quadrupole_coupling_size_MHz": 1.17, "highest_NQR_line_MHz": 0.313}, "O16": {"Vzz_1e21_V_per_m2": 2.48, "asymmetry": 0.79, "isotope": "17O", "quadrupole_coupling_size_MHz": 1.53, "highest_NQR_line_MHz": 0.42}, "O17": {"Vzz_1e21_V_per_m2": -2.21, "asymmetry": 0.81, "isotope": "17O", "quadrupole_coupling_size_MHz": 1.37, "highest_NQR_line_MHz": 0.373}, "O18": {"Vzz_1e21_V_per_m2": -2.34, "asymmetry": 0.46, "isotope": "17O", "quadrupole_coupling_size_MHz": 1.45, "highest_NQR_line_MHz": 0.419}, "O19": {"Vzz_1e21_V_per_m2": -2.42, "asymmetry": 0.49, "isotope": "17O", "quadrupole_coupling_size_MHz": 1.5, "highest_NQR_line_MHz": 0.431}, "O20": {"Vzz_1e21_V_per_m2": -2.23, "asymmetry": 0.65, "isotope": "17O", "quadrupole_coupling_size_MHz": 1.38, "highest_NQR_line_MHz": 0.387}, "O21": {"Vzz_1e21_V_per_m2": -2.01, "asymmetry": 0.27, "isotope": "17O", "quadrupole_coupling_size_MHz": 1.25, "highest_NQR_line_MHz": 0.369}, "O22": {"Vzz_1e21_V_per_m2": -2.15, "asymmetry": 0.77, "isotope": "17O", "quadrupole_coupling_size_MHz": 1.33, "highest_NQR_line_MHz": 0.365}, "O23": {"Vzz_1e21_V_per_m2": 1.73, "asymmetry": 0.99, "isotope": "17O", "quadrupole_coupling_size_MHz": 1.07, "highest_NQR_line_MHz": 0.284}, "O24": {"Vzz_1e21_V_per_m2": 1.57, "asymmetry": 0.64, "isotope": "17O", "quadrupole_coupling_size_MHz": 0.974, "highest_NQR_line_MHz": 0.273}}}, "structure": {"cell": {"a": 5.352, "b": 14.392, "c": 11.375, "beta": 118.16}, "sites": [["Zr", "2a", 0, 0.0793, 0], ["Zr", "2a", -0.0001, 0.2516, 0.466], ["Zr", "2a", 0.2874, 0.2568, 0.2207], ["Zr", "2a", 0.4994, 0.2549, 0.9707], ["Zr", "2a", 0.7786, 0.251, 0.7159], ["Ti", "2a", 0.2982, 0.4179, 0.6835], ["Ti", "2a", 0.3534, 0.0835, 0.7489], ["Ti", "2a", 0.4155, 0.4204, 0.4347], ["Ti", "2a", 0.4724, 0.0847, 0.4928], ["Ti", "2a", 0.8022, 0.4223, 0.1843], ["Ti", "2a", 0.8403, 0.0845, 0.2418], ["Ti", "2a", 0.9175, 0.419, 0.9337], ["O", "2a", 0.0141, 0.3302, 0.6259], ["O", "2a", 0.0565, 0.34, 0.328], ["O", "2a", 0.072, 0.0065, 0.1698], ["O", "2a", 0.0834, 0.3317, 0.8738], ["O", "2a", 0.0777, 0.0225, 0.4038], ["O", "2a", 0.1894, 0.4887, 0.5177], ["O", "2a", 0.1939, 0.1678, 0.8156], ["O", "2a", 0.198, 0.4902, 0.2686], ["O", "2a", 0.2263, 0.1692, 0.3536], ["O", "2a", 0.2847, 0.1814, 0.065], ["O", "2a", 0.3235, 0.1621, 0.6029], ["O", "2a", 0.4477, 0.3372, 0.5779], ["O", "2a", 0.5115, 0.3382, 0.1253], ["O", "2a", 0.5539, 0.3383, 0.8287], ["O", "2a", 0.5504, 0.0024, 0.6509], ["O", "2a", 0.5774, 0.0079, 0.909], ["O", "2a", 0.5922, 0.3347, 0.3775], ["O", "2a", 0.6928, 0.4904, 0.0182], ["O", "2a", 0.6956, 0.4869, 0.7674], ["O", "2a", 0.6945, 0.1738, 0.3105], ["O", "2a", 0.7139, 0.1636, 0.8478], ["O", "2a", 0.7669, 0.1699, 0.5606], ["O", "2a", 0.8276, 0.1657, 0.1039], ["O", "2a", 0.9457, 0.339, 0.0776]], "relaxed_in": "r²SCAN", "starting_structure": "a calculated one from the Materials Project"}, "ground_state": {"method": "r²SCAN", "program": "dft", "energy_above_hull_meV_per_atom": 13, "magnetic_order": "none"}, "notes_on_the_results": {"notes": ["Where the asymmetry is near 1, Vzz's sign and axis say little."]}, "run_times": {"this_property": ["r²SCAN single point with electric field gradients (72 atoms, 56 k-points): 1.7 min on 16 vCPUs (AMD EPYC)."]}}